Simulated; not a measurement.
{"formula": "Cu2InGaS4", "space_group": "I-4", "property": "effective masses", "method": {"name": "r²SCAN without spin–orbit coupling or phonons, as the bare bands' conductivity masses, averaged over each edge's carriers at 300 K", "program": "The DFT code and BoltzTraP2 26.3.1"}, "notes": ["A carrier's mass is the harmonic mean over directions.", "The distance to the next band is the least at one k-point, among the states within 0.1 eV of the edge.", "The remaining notes are on the crystal's structure and ground state.", "r²SCAN puts Cu's and Ag's filled d levels too high, so such a compound's gap is typically 0.6 to 1.1 eV too narrow, and can close."], "caution": "Some of these results are doubtful; see the notes after them.", "structure": {"cell": {"a": 5.416, "c": 10.839}, "sites": [["Cu", "2a", 0, 0, 0], ["Cu", "2c", 0, 0.5, 0.25], ["In", "2b", 0, 0, 0.5], ["Ga", "2d", 0, 0.5, 0.75], ["S", "8g", 0.2342, 0.2363, 0.8685]], "relaxed_in": "r²SCAN", "starting_structure": "a calculated one from the Open Quantum Materials Database"}, "values": {"electron_mass_mₑ": 0.15, "electron_masses_by_direction_mₑ": {"in the ab plane": 0.15, "along c": 0.16}, "electron_density_of_states_mass_mₑ": 0.14, "effective_density_of_conduction_states_at_300_K_per_cm3": 1.4e+18, "conduction_bottom_at": "Γ", "distance_to_the_next_conduction_band_eV": 1.51, "hole_mass_mₑ": 1.1, "hole_masses_by_direction_mₑ": {"in the ab plane": 1.1, "along c": 0.98}, "hole_density_of_states_mass_mₑ": 1.7, "effective_density_of_valence_states_at_300_K_per_cm3": 5.6e+19, "valence_top_at": "Γ", "distance_to_the_next_valence_band_eV": 0.0}, "ground_state": {"method": "r²SCAN", "program": "dft", "energy_above_hull_meV_per_atom": 4, "magnetic_order": "none"}, "notes_on_the_results": {"notes": ["The gap of these bands, 0.79 eV, is well under HSE06's with spin–orbit coupling, 1.66, so a light band's mass is probably too light."], "on_the_method": {"known_error": "These bands' gap is far from HSE06's, which our tests don't cover, and a light band's mass can then be off by a factor of two or more."}}, "run_times": {"this_property": ["r²SCAN single point with band energies, 2 runs (8 atoms, 128 k-points): 12 s (bands at 78 k-points) and 21 s (bands at 67 k-points) on 4 vCPUs (AMD EPYC).", "r²SCAN single point with band energies, 4 runs (8 atoms, 128 k-points): from 13 s (bands at 258 k-points) to 16 s (bands at 262 k-points) on 16 vCPUs (AMD EPYC), summing to 59 s.", "BoltzTraP2, band interpolation and Boltzmann transport (8 atoms, 4 bands, 641 irreducible k-points): 35 s on 4 vCPUs (AMD EPYC).", "Together these used 20 vCPU-minutes."]}}